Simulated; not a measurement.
{"formula": "Ba4AuSe3", "space_group": "Pmmm", "property": "Mössbauer parameters", "of": {"nucleus": "197Au"}, "method": {"name": "r²SCAN+rVV10", "program": "dft", "known_error": "Those of linear gold(I) were 11 to 38% too small, and those of square-planar gold(III) up to 1.9 mm/s off, most of all where the measured one is near zero. These runs use the DFT code's usual PAW data, as the ground state did."}, "notes": ["The hyperfine field rests on the calculated magnetic order, leaves out its orbital and dipolar parts, which can be as large, and isn't given as a value. It has hardly been tested at this nucleus, and may be several times off.", "Spin–orbit coupling is left out, which can move the gradients at and beside Au. In our tests it moved some heavy elements' by next to nothing, and Bi's in Bi₂Se₃ by over half.", "The gradients are those of the magnetic state, whose order, uneven filling of the orbitals or slight distortion can give a site a gradient or an asymmetry that the structure's symmetry forbids.", "The line was fitted to shifts from −1.47 to +2.45 mm/s, so one outside that range may be further off."], "caution": "The crystal's structure or ground state is in some doubt; see the notes after the results.", "structure": {"cell": {"a": 4.636, "b": 6.592, "c": 9.468}, "sites": [["Ba", "1a", 0, 0, 0], ["Ba", "1c", 0, 0, 0.5], ["Ba", "2t", 0.5, 0.5, 0.2556], ["Au", "1e", 0, 0.5, 0], ["Se", "1g", 0, 0.5, 0.5], ["Se", "2s", 0.5, 0, 0.2515]], "relaxed_in": "r²SCAN+rVV10", "starting_structure": "a calculated one from the Open Quantum Materials Database"}, "values": {"sites": {"Au": {"isomer_shift_mm_per_s": null, "quadrupole_splitting_mm_per_s": -1.48, "Vzz_1e21_V_per_m2": -13.4, "asymmetry": 0.52, "Vzz_axis": "along a", "contact_hyperfine_field_T": null}}}, "ground_state": {"method": "r²SCAN+rVV10", "program": "dft", "energy_above_hull_meV_per_atom": 83, "magnetic_order": "ferromagnetic", "kind_of_order_is_decided_in_this_method": false}, "notes_on_the_results": {"notes": ["The parameters are for atoms at rest. Velocities are for the γ ray of 77.3 keV. The splitting has the sign of eQVzz, for the ground level's tabulated quadrupole moment Q of +547 mb (Stone, IAEA, INDC(NDS)-0833, 2021).", "At Au the isomer shift comes out as +8.74 mm/s.", "At Au, a coarser mesh of k-points changes the quadrupole splitting by 0.08 mm/s.", "At Au the calculation gives a contact hyperfine field of −35.6 T, counted as positive along the crystal's net spin moment.", "By Löwdin's projections in the DFT code, Au's d orbitals hold 9.74 electrons, and dxy + dx²−y² − (dxz + dyz)/2 − dz² is −0.01, with z along the axis of Vzz. These counts move charge from anions to cations, so they compare only between sites with like neighbours, and to about 0.03 electron. A positive imbalance makes Vzz more positive, but uneven p orbitals, which aren't counted, often outweigh it.", "The isomer shift is against a source in Pt, from the density at the nucleus by a straight line that is fitted to the measured shifts of 12 sites. It misses those by nearly a fifth of their range, so the shift isn't given as a value.", "The remaining notes are on the crystal's structure and ground state.", "The magnetic order is undecided, since no order with opposed spins was tried. DFT often gives a metal weak moments that the real one lacks, so this one's may not be real."]}, "run_times": {"this_property": ["r²SCAN+rVV10 single point with electric field gradients (8 atoms, 1,400 k-points, spin-polarised): 3.1 min on 16 vCPUs (Intel Xeon).", "r²SCAN+rVV10 single point with electric field gradients on a coarser k-mesh as a check (8 atoms, 630 k-points, spin-polarised): 1.9 min on 16 vCPUs (Intel Xeon).", "r²SCAN+rVV10 single point (8 atoms, 320 k-points, spin-polarised): 46 s on 16 vCPUs (AMD EPYC).", "Together these used 93 vCPU-minutes."]}}